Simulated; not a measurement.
{"formula": "PdTe", "space_group": "P6_3/mmc", "property": "shifts of the vibrations at Γ with pressure", "method": {"name": "harmonic modes at Γ, from force constants by perturbation theory in r²SCAN, in cells with 2% less and more volume, with the shape and atoms relaxed", "program": "The DFT code, with our own scripts for the modes and their slopes", "known_error": "In our only test on a metal, Sb, the slope was nearly twice the measured one, while in 14 insulators without moments, half of 62 measured slopes, all under 10 cm⁻¹ per GPa, were met within 0.4."}, "notes": ["A Grüneisen parameter is −d ln ν/d ln V, and a slope is that times the frequency over the bulk modulus, both at zero pressure and 0 K.", "In our tests, two codes' Grüneisen parameters differed by up to 0.15 for lines above 170 cm⁻¹, and mostly by up to 0.4 for those from 90 to 150, and none under 90 was compared. For a line near 90 cm⁻¹ that pressure softens fast, they were −5.9 and −4.4.", "The k-points can move a metal's low modes far: in our tests a denser mesh raised one by half in one metal, and made a large imaginary one real in another.", "The values leave out spin–orbit coupling."], "caution": "Some of these results are doubtful; see the notes after them.", "values": {"highest_mode_slope_cm-1_per_GPa": 4.3, "highest_mode_gruneisen_parameter": 2.7, "least_gruneisen_parameter_of_modes_from_50_cm-1": 2.4, "modes": [{"frequency_cm-1": 73, "symmetry": "E2u", "allowed_in": "neither Raman nor infrared", "gruneisen_parameter": 3.4, "slope_cm-1_per_GPa": 2.4, "kinetic_energy_and_motion": "Pd 100%"}, {"frequency_cm-1": 98, "symmetry": "E2g", "allowed_in": "Raman", "gruneisen_parameter": 3.0, "slope_cm-1_per_GPa": 2.8, "kinetic_energy_and_motion": "Te 100%"}, {"frequency_cm-1": 115, "symmetry": "A2u", "allowed_in": "infrared", "gruneisen_parameter": 2.4, "slope_cm-1_per_GPa": 2.6, "kinetic_energy_and_motion": "Pd 55%, Te 45%"}, {"frequency_cm-1": 122, "symmetry": "B1g", "allowed_in": "neither Raman nor infrared", "gruneisen_parameter": 2.5, "slope_cm-1_per_GPa": 2.9, "kinetic_energy_and_motion": "Te 100%"}, {"frequency_cm-1": 122, "symmetry": "E1u", "allowed_in": "infrared", "gruneisen_parameter": 3.4, "slope_cm-1_per_GPa": 3.9, "kinetic_energy_and_motion": "Pd 55%, Te 45%; stretches Pd–Te"}, {"frequency_cm-1": 165, "symmetry": "B2u", "allowed_in": "neither Raman nor infrared", "gruneisen_parameter": 2.7, "slope_cm-1_per_GPa": 4.3, "kinetic_energy_and_motion": "Pd 100%"}], "bulk_modulus_GPa": 105, "percent_change_of_axes_for_1_percent_of_volume": {"a": 0.31, "c": 0.38}}, "structure": {"cell": {"a": 4.183, "c": 5.739}, "sites": [["Pd", "2a", 0, 0, 0], ["Te", "2c", "1/3", "2/3", 0.25]], "relaxed_in": "r²SCAN", "starting_structure": "a measured one from the Crystallography Open Database"}, "ground_state": {"method": "r²SCAN", "program": "dft", "energy_above_hull_meV_per_atom": 23, "magnetic_order": "none"}, "notes_on_the_results": {"notes": ["If it's really a metal, free electrons largely hide the infrared lines.", "A separate calculation of its harmonic spectrum, by frozen waves, found no imaginary mode at its own wavevectors.", "The remaining notes are on the crystal's structure and ground state.", "Learned potentials relaxed some other structures of this formula and put them higher, and DFT didn't calculate them, so one may still be lower."]}, "run_times": {"this_property": ["r²SCAN relaxation in a fixed cell, 7 runs (4 atoms, 3,072 k-points, 1 step): 6 to 10 s each on 16 vCPUs (AMD EPYC), summing to 51 s.", "r²SCAN DFPT Γ-point phonons with their ground state, 3 runs (4 atoms, 3,072 k-points): 3.2 to 4.5 min each on 16 vCPUs (AMD EPYC), summing to 11 min.", "Together these used 3.3 vCPU-hours."]}}